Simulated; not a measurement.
{"formula": "Mg5Zn2In", "space_group": "I4/mcm", "property": "orbital make-up of the electronic states", "method": {"name": "r²SCAN, with Löwdin's projections of the states", "program": "our DFT code", "known_error": "In our tests on 61 crystals, our DFT code and VASP agreed within 0.05 eV on a centre and 1 point on a share nine times in ten, but another choice of orbitals often changes a share by 10 to 60% of itself, and typically moves a centre by 0.1 eV, or by 0.3 for an early metal's d and 0.7 for a metal's p."}, "notes": ["Our DFT code projects the states on free atoms' orbitals, made orthogonal by Löwdin's method, and our own script averages over energy, so counts and shares are approximate.", "A shell's centre is the mean energy of the middle 80% of its filled states, over all its element's atoms, and its marks are the means around their 10% and 90% points. Its count includes its share of the bonds, so a formally empty shell has one too.", "In our tests against measurement (in arXiv:1505.05245 and arXiv:2007.11150), r²SCAN put the d states of Zn and Cd 1.6 to 3.2 eV too high.", "Energies are from the Fermi level, and states are counted down to −17 eV. A shell may have gaps between its marks, so its centre is a mean and needn't be a level. Weight in a distant band can pull a mark far out, and the centre too.", "Densities of states are of both spins, and are converged to about 5%, except beside narrow peaks and in dips. Those at the Fermi level are averaged over about 0.1 eV, so beside a steep edge they take in its tail.", "These states are calculated without spin–orbit coupling, which would split In 5p."], "caution": "Some of these results are doubtful; see the notes after them.", "values": {"filled_shells": {"Zn 3d": {"electrons_per_atom": 10.0, "centre_eV": -7.7, "lower_mark_eV": -8.0, "upper_mark_eV": -7.5}, "In 5s": {"electrons_per_atom": 1.7, "centre_eV": -5.9, "lower_mark_eV": -7.8, "upper_mark_eV": -2.2}, "In 5p": {"electrons_per_atom": 3.8, "centre_eV": -2.5, "lower_mark_eV": -4.9, "upper_mark_eV": -0.7}}, "states_at_the_fermi_level_per_eV_per_atom": 0.38, "mean_states_per_eV_per_atom_in_ranges_from_the_fermi_level": {"−1.5 to 0 eV": 0.35, "−0.3 to 0 eV": 0.36, "0 to 0.3 eV": 0.38, "0 to 1.5 eV": 0.38}, "shares_at_the_fermi_level_percent": {"In 5p": 16, "In 5s": 2, "the rest": 81}, "states_at_the_fermi_level_per_eV_per_atom_of_its_element": {"Zn 3d": 0.005, "In 5s": 0.073, "In 5p": 0.49}}, "structure": {"cell": {"a": 7.091, "c": 13.165}, "sites": [["Mg", "4c", 0, 0, 0], ["Mg", "16l", 0.1654, 0.6654, 0.1449], ["Zn", "8h", 0.3739, 0.8739, 0], ["In", "4a", 0, 0, 0.25]], "relaxed_in": "r²SCAN", "starting_structure": "a calculated one from the Alexandria database"}, "ground_state": {"method": "r²SCAN", "program": "our DFT code", "energy_above_hull_meV_per_atom": 43, "magnetic_order": "none"}, "notes_on_the_results": {"notes": ["Within 1.5 eV of the Fermi level the density of states, per eV and atom and averaged over about 0.1 eV, is highest (0.44) at +1.05 eV. Within 1.5 eV of the Fermi level it is lowest (0.26) at −0.70 eV.", "The rest of the states lies in shells that aren't named, such as most elements' outer s, or in no orbital, as between the atoms. At the Fermi level it is so large that the named shells are a poor description. Most metals' empty p shells aren't projected on, so their neighbours' counts and shares take in part of that weight."]}, "run_times": {"this_property": ["Our DFT code, r²SCAN single point with density of states (16 atoms, 6×6×6 k-mesh, 11×11×11 k-mesh for the density of states): 32 s on 16 vCPUs (AMD EPYC)."]}}